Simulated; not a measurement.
{"formula": "ScTiCo2", "space_group": "P4/mmm", "property": "optical response and colour of a metal", "method": {"name": "r²SCAN", "program": "dft", "known_error": "In our tests on 21 metals, its reflectance near 633 nm missed the measured one by 4 percentage points in the median, but by 19 to 28 in copper, TiN and AuAl₂, and in an earlier test by 38 in VN."}, "notes": ["The spectrum is that of independent particles, without local fields or spin–orbit coupling. The free electrons' damping isn't calculated, but taken as 0.1 eV. The transitions between bands are smeared by 0.1 eV, and their lifetimes, which would smooth peaks and dips, are left out.", "A reflectance is a flat surface's at normal incidence, and the colour is that of its mirror reflection in daylight. They and ε are means over polarisations. The film is free-standing and has that mean ε, and the sunlight is AM1.5G. The sphere is far smaller than the wavelength, and a value for a range is a mean over photon energy.", "These are the figures of the magnetic order that is given, and can change much with that order. The plasma energy and colour can be far off if the moments are false.", "The lowest plasmon is taken as the first energy at which ε₁ rises through zero with an ε₂ under 2, or under 5 if that zero is sharp. The strongest peak of energy loss can lie far higher. Over 8 eV ε₁ often grazes zero, so the plasmon can be many eV wide, and another zero could have counted. Its energy hasn't been tested against measurement.", "The remaining notes are on the crystal's structure and ground state.", "r²SCAN puts the magnetic metals Cr, Fe and Co too low in energy beside many of their compounds, so one that has been made can seem unstable, most of all where that element is among its competing phases.", "r²SCAN can give a metal moments that are too large, or that the real one lacks, and can choose the wrong order."], "structure": {"cell": {"a": 4.335, "c": 3.052}, "sites": [["Sc", "1a", 0, 0, 0], ["Ti", "1c", 0.5, 0.5, 0], ["Co", "2e", 0, 0.5, 0.5]], "relaxed_in": "r²SCAN", "starting_structure": "a calculated one from the Alexandria database"}, "values": {"unscreened_plasma_energy_of_free_electrons_eV": 4.82, "polarisation_of_plasmon_and_onset": "none, as they are those of the mean ε", "lowest_plasmon_eV": 14.81, "interband_onset_eV": null, "reflectance_percent": {"450 nm": 56, "550 nm": 51, "633 nm": 48, "650 nm": 47}, "permittivity_at_633_nm": {"ε1": 12, "ε2": 19}, "interband_ε2": {"0.5 eV": 11, "0.75 eV": 4.1, "1 eV": 6.8, "1.25 eV": 13, "1.5 eV": 17, "2 eV": 19, "3 eV": 20, "5 eV": 10}, "colour_CIELAB": {"L*": 76, "a*": -1, "b*": -5, "C*": 5}, "sunlight_absorbed_by_an_opaque_piece_percent": 48, "daylight_through_a_10_nm_film_percent": 19, "width_of_hyperbolic_range_eV": 0.0, "absorption_of_a_small_sphere_in_water_um2_per_um3": {"400 to 700 nm": 9.8, "700 to 1350 nm": 5.7}, "mean_interband_ε2_from_800_to_2500_nm": 9.8}, "ground_state": {"method": "r²SCAN", "program": "dft", "energy_above_hull_meV_per_atom": 33, "magnetic_order": "ferrimagnetic"}, "notes_on_the_results": {"notes": ["The free electrons' plasma energy is 4.82 eV (4.8 across c and 4.9 along c). The mean ε₁ first rises through zero at 0.95 eV, but with an ε₂ of 8.4 that is too damped to count as a plasmon. The lowest zero that is sharp, or has little loss, is the plasmon at 14.81 eV.", "Up to 8 eV, the mean ε₂ of the transitions between bands has a local peak of 26 at 2.6 eV. It is already over 1 at 0.3 eV, the lowest energy that is looked at, so no onset is given. A clear window, in which it stays under 1 just above the plasmon, is looked for only where the plasmon lies under 5 eV.", "Between 0.5 and 5 eV, a small sphere of it in water absorbs with its most prominent peak at 0.91 eV, where its cross-section for each volume is 12 μm² per μm³ and ε is −3.4 + 7.8i. By 5 eV that cross-section has risen further, to 51. The sphere's plasmon needs ε₁ near −3.5 and a small ε₂.", "From 3.80 eV to 4.04 eV, ε₁ is negative for one polarisation and positive for another, and that is the widest of several such stretches. But to count as hyperbolic it has to be larger in size than ε₂ in both, and no such range is 0.05 eV wide. Within that stretch it comes nearest at 3.92 eV, where ε is −2.4 + 16i across c and 0.98 + 14i along c.", "The remaining notes are on the crystal's structure and ground state.", "The crystal lies 33 meV per atom above another structure of this formula, one from OQMD in space group P4/mmm too but with its atoms arranged differently."]}, "run_times": {"this_property": ["r²SCAN single point with independent-particle optics (4 atoms, 3,630 k-points, 1,815-point k-mesh for the optics, 70 bands, k·p interpolation between the k-points, spin-polarised): 2.8 min on 4 vCPUs (Intel Xeon)."]}}